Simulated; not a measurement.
{"formula": "IrPS", "space_group": "P2_1/c", "property": "relaxed structure and formation energy", "method": {"name": "r²SCAN", "program": "dft", "known_error": "On compounds other than oxides and halides in our tests, it missed measured formation enthalpies by 0.06 eV per atom and volumes by 1.6% on average. Its competing phases and elements may have used any of our builds. Put on one zero, their energies agreed within 0.13 meV per atom in nine of ten, but about one magnetic run in fifty ended in another state."}, "notes": ["A learned potential took the relaxation's first steps, and DFT finished it. No distortion of lower symmetry was looked for, except any that an order of spins or orbitals brings, so the crystal may be unstable against one.", "The values with spin–orbit coupling rest on a further run, with no atom moved. All the others leave it out.", "The hull is built from a list of measured and predicted phases of these elements, in the same method. Most of those were relaxed by a learned potential and then loosely by DFT, which in a few left the potential's cell as it was.", "In our tests the cohesive energies of 22 transition metals missed by 0.4 eV per atom on average, and a compound carries its elements' errors in proportion.", "The formation energy is relative to fcc Ir, black P (measured enthalpies usually start from red P or else from white P, which lies higher) and orthorhombic S₈.", "The gap in r²SCAN is typically 20 to 30% too narrow, by our tests."], "values": {"formation_energy_eV_per_atom": -0.845, "energy_above_hull_meV_per_atom": 41, "cohesive_energy_eV_per_atom": 5.33, "band_gap_eV": 1.58, "gap_is_direct": false, "least_direct_gap_eV": 1.92, "density_g_per_cm3": 9.03, "volume_Å3_per_atom": 15.65, "magnetic_order": "none", "formation_energy_with_spin_orbit_eV_per_atom": -0.835, "band_gap_with_spin_orbit_eV": 1.6, "least_direct_gap_with_spin_orbit_eV": 1.93, "dimensions_of_bonding": 3, "is_polar": false, "nearest_neighbours_Å": {"P–S": 2.2, "Ir–P": 2.32}, "neighbours": {"Ir": "3 P (2 at 2.32 and 1 at 2.33 Å) and 3 S (1 at 2.39 and 2 at 2.44 Å) [IrP₃S₃ octahedron, angles 79 to 101°]", "P": "1 S at 2.20 Å and 3 Ir (2 at 2.32 and 1 at 2.33 Å)", "S": "1 P at 2.20 Å and 3 Ir (1 at 2.39 and 2 at 2.44 Å)"}, "shortest_distances_of_other_pairs_Å": {"Ir–Ir": 3.59}, "lowest_mixture_of_other_formulas": [{"formula": "IrP2", "space_group": "P2_1/c", "share_of_atoms": 0.5, "formation_energy_eV_per_atom": -0.829, "structure_is_from": "the Materials Project"}, {"formula": "IrS2", "space_group": "Pnma", "share_of_atoms": 0.5, "formation_energy_eV_per_atom": -0.52, "structure_is_from": "the Materials Project"}], "energy_above_that_mixture_meV_per_atom": -171}, "measured": ["Measured on IrPS (pyrite type): density 9.4 g/cm³ (298 K, X-ray density)."], "structure": {"cell": {"a": 5.838, "b": 5.673, "c": 5.8, "beta": 102.1}, "sites": [["Ir", "4e", 0.2428, 0.008, 0.2483], ["P", "4e", 0.1451, 0.1157, 0.8534], ["S", "4e", 0.3433, 0.6146, 0.1606]], "relaxed_in": "r²SCAN", "before_relaxation": {"source": "a calculated one from the Alexandria database", "space_group": "P2_1/c", "cell": {"a": 5.864, "b": 5.701, "c": 5.829, "beta": 101.84}, "sites": [["Ir", "4e", 0.2434, 0.0074, 0.2485], ["P", "4e", 0.1449, 0.1159, 0.8536], ["S", "4e", 0.3435, 0.6145, 0.1597]]}}, "notes_on_the_results": {"notes": ["Through its 3 S, Ir shares an edge with 1 Ir, and corners with 4 Ir (Ir–S–Ir 117 to 118°). That count leaves out P.", "The crystal lies 41 meV per atom above another structure of this formula, one built by analogy with a form of IrSbS, in space group Pca2_1. That structure has a formation energy of −0.886 eV per atom and 15.2 Å³ per atom, and is listed with 12 atoms in its primitive cell. On its own mesh of k-points, that structure's gap is 1.9 eV in r²SCAN.", "No moments survive from a start with parallel spins.", "The band gap is indirect, from a point near k = (0.43, 0, −0.43) to a point near k = (0.43, 0, 0.23). At their nearest, the two edges' k-points lie 0.29 Å⁻¹ apart. The least direct gap lies at a point near k = (0.5, 0, −0.33). Here k is in the reciprocal axes of the conventional cell."]}, "run_times": {"relaxation_and_ground_state": ["The learned potential PET-MAD, first guess at the structure, which DFT may not use (12 atoms): 16 s on 4 vCPUs (AMD EPYC).", "r²SCAN single point, 3 runs (12 atoms): from 7 s (36 k-points) to 17 s (200 k-points) on 4 vCPUs (AMD EPYC), summing to 36 s.", "r²SCAN relaxation (12 atoms, 48 k-points, 7 steps): 17 s on 4 vCPUs (AMD EPYC).", "r²SCAN single point with band energies (12 atoms, 48 k-points, bands at 125 k-points): 10 s on 16 vCPUs (AMD EPYC).", "r²SCAN single point with band energies, 2 runs (12 atoms, 48 k-points): 9 s (bands at 10 k-points) and 11 s (bands at 27 k-points) on 4 vCPUs (AMD EPYC).", "r²SCAN+SOC single point with band energies (12 atoms, 36 k-points, bands at 15 k-points): 10 s on 16 vCPUs (AMD EPYC).", "Together these used 11 vCPU-minutes."]}}